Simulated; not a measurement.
{"formula": "SrGa2S4", "space_group": "Fddd", "property": "the electronic and static permittivities, Born charges and optical vibrations at Γ", "method": {"name": "the dielectric response, starting from the crystal as relaxed in PBE+D3", "program": "our DFT code", "run_in": "PBE+D3", "as_run": ["Our DFT code calculated the response to a field and the vibrations at Γ by perturbation theory in PBE+D3, for the relaxed crystal."], "by_quantity": ["birefringence: PBE+D3, of the electrons alone, at long wavelengths; in size", "refractive index: PBE+D3, of the electrons alone, at long wavelengths"], "in_general": "Perturbation theory gives the electronic permittivity and, except in most magnets, the Born charges. Where it can't take the ground state's functional, another stands in. Harmonic vibrations give the ions' part. Against measurements, r²SCAN's electronic permittivity was typically 5% off (HSE06's 2%), at worst 31% high or 66% low, and the top frequency 3%. Across 120 crystals, r²SCAN's static permittivity was typically 4% off below 20, and 21% above. Our DFT code gives the electrons' response and force constants. A repeat uses VASP. Our own scripts take slopes where runs give only forces or Berry phases, impose symmetry and sum rules, find the modes, and apply Gonze and Lee's formulas."}, "notes": ["Our DFT code calculated the response to a field and the vibrations at Γ by perturbation theory in PBE+D3, for the relaxed crystal."], "values": {"electronic_permittivity": 5.41, "static_permittivity": 9.3, "refractive_index": 2.326, "birefringence": 0.253, "lowest_optical_vibration_at_Γ_in_cm⁻¹": 57, "highest_vibration_at_Γ_without_the_longitudinal_shift_in_cm⁻¹": 400, "highest_vibration_at_Γ_with_the_longitudinal_shift_in_cm⁻¹": 400}, "structure": {"origin_choice": 2, "cell": {"a": 12.199, "b": 20.454, "c": 20.723}, "sites": [["Sr", "8a", 0.125, 0.125, 0.125], ["Sr", "8b", 0.125, 0.125, 0.625], ["Sr", "16g", 0.125, 0.125, 0.3731], ["Ga", "32h", 0.0857, 0.304, 0.2498], ["Ga", "32h", 0.1238, 0.2622, 0.7505], ["S", "32h", 0.001, 0, 0.9161], ["S", "32h", 0.0012, 0.2503, 0.6664], ["S", "32h", 0.0029, 0.3442, 0.4989], ["S", "32h", 0.0154, 0.0798, 0.7511]], "relaxed_in": "PBE+D3", "starting_structure": "a calculated one from the Materials Project"}, "notes_on_the_results": {"notes": ["Electronic permittivity ε∞, with the ions held: 6.00 along a, 5.41 along b and 4.83 along c, with a mean of 5.41. Well below the gap and above the vibrations, the mean gives a refractive index of 2.326, and the birefringence is 0.253.", "Born charges in e, as means over directions, with their range over an element's sites: Sr +2.55 to +2.57, Ga +2.54 to +2.61, S −1.98 to −1.89.", "Static permittivity, with the ions free and the cell held: 10.1 along a, 9.80 along b and 7.94 along c, with a mean of 9.29. Of the 3.88 that the ions add to the mean, 0.51 comes from the vibration at 200 cm⁻¹ (kinetic energy 79% S and 17% Sr) and 0.51 from that at 212 cm⁻¹ (77% S, 13% Ga and 10% Sr). The lowest vibration that adds 0.1 or more is at 91 cm⁻¹ (43% Sr, 31% Ga and 26% S), and adds 0.13. The polar vibrations' mean frequency, weighted by what each adds and taken over inverse squares, is 178 cm⁻¹. That leaves out those under 88 cm⁻¹, which together add only 0.04.", "Optical vibrations at Γ, without the longitudinal shift, run from 57 to 400 cm⁻¹, and number 165. The lowest one's kinetic energy is 59% Ga and 38% S, and the highest one's 69% S and 31% Ga. With the field that a long polar wave brings, the polar vibrations reach 397 cm⁻¹ at most, so the highest frequency is still the 400 of one that isn't polar."]}, "run_times": {"this_calculation": ["Our DFT code, PBE+D3 DFPT Γ-point phonons, permittivity and Born charges with their ground state (56 atoms, 16 k-points, 64-point k-mesh for the field's response in a reduced basis): 77 min on 32 vCPUs (Intel Xeon)."]}}